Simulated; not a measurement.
{"formula": "NiIrO4", "space_group": "P2/c", "property": "effective masses", "method": {"name": "r²SCAN+U without spin–orbit coupling or phonons, as the bare bands' conductivity masses, averaged over each edge's carriers at 300 K", "program": "The DFT code and BoltzTraP2 26.3.1"}, "notes": ["A carrier's mass is the harmonic mean over directions.", "The distance to the next band is the least at one k-point, among the states within 0.1 eV of the edge.", "Spin–orbit coupling on its heavy atoms can change the masses markedly.", "The moments are held in their order, which a real crystal may have lost at 300 K. Another order, even of nearly the same energy, can halve or double a heavy mass.", "Values are capped at 50 mₑ. A heavier mass is only rough, and the interpolation's noise can make it far too light.", "These masses can depend strongly on the U, and with the same U two codes differed by a quarter in one of our tests. Real carriers in such a crystal may hop as small polarons, which are left out.", "The remaining notes are on the crystal's structure and ground state.", "The ground state's two gaps alone don't show whether spin–orbit coupling has inverted the bands.", "The magnetic orders were compared without spin–orbit coupling, which is strong on Ir, and can change which is lowest.", "r²SCAN+U can choose the wrong magnetic order, or give one to a crystal that really has none."], "caution": "Some of these results are doubtful; see the notes after them.", "values": {"electron_mass_mₑ": 1.9, "electron_masses_by_direction_mₑ": {"at 3° from [10−1]": 0.78, "at 4° from [101]": 3.8, "along b": "over 50"}, "electron_density_of_states_mass_mₑ": 5.0, "effective_density_of_conduction_states_at_300_K_per_cm3": 2.8e+20, "distance_to_the_next_conduction_band_of_its_spin_eV": 0.22, "hole_mass_mₑ": 4.1, "hole_masses_by_direction_mₑ": {"at 15° from the normal to the bc plane": 2.2, "at 15° from c": 4.2, "along b": 20}, "hole_density_of_states_mass_mₑ": 6.8, "effective_density_of_valence_states_at_300_K_per_cm3": 4.4e+20, "distance_to_the_next_valence_band_of_its_spin_eV": 0.0}, "structure": {"cell": {"a": 4.424, "b": 5.559, "c": 5.026, "beta": 91.23}, "sites": [["Ni", "2e", 0, 0.1499, 0.25], ["Ir", "2f", 0.5, 0.6599, 0.25], ["O", "4g", 0.2407, 0.1172, 0.5914], ["O", "4g", 0.2712, 0.3916, 0.0707]], "relaxed_in": "r²SCAN+U (U = 2.4 eV on Ni)", "starting_structure": "a calculated one from the Open Quantum Materials Database"}, "ground_state": {"method": "r²SCAN+U", "program": "dft", "energy_above_hull_meV_per_atom": 39, "magnetic_order": "antiferromagnetic"}, "notes_on_the_results": {"notes": ["Electrons: 0.78 mₑ at 3° from [10−1], 3.78 at 4° from [101] and 53 along b, with a harmonic mean of 1.91. Their density-of-states mass, with all bands and valleys, is 4.96 mₑ. At the edge's own wavevector, the next band of its spin lies 0.44 eV higher. Among the states within 0.1 eV of the edge, that vertical distance falls to about 0.22 eV.", "The gap of these bands, 0.16 eV, is well under HSE06's, 1.05, but HSE06 can overstate the gaps of such compounds, so either may be the nearer.", "The real crystal may be a metal, without these band edges.", "The magnetic cell is twice as large as the crystal's primitive cell. That folds the bands, so the next band can be the same one, brought from another wavevector.", "The remaining notes are on the crystal's structure and ground state.", "The crystal's relaxation began in space group P-1 with 12 atoms in the primitive cell, and ended within 0.03 Å of the higher symmetry of space group P2/c.", "The crystal lies 39 meV per atom above another structure of this formula, one from OQMD in space group Cmmm.", "The crystal has moments on Ir, which has no U, and in our tests on such compounds so narrow a gap in r²SCAN+U was typically a seventh of HSE06's."], "on_the_method": {"known_error": "We have no test on magnets or on bands as narrow as its holes', whose masses depend strongly on the functional and the U, and whose real carriers often hop as small polarons."}}, "run_times": {"this_property": ["r²SCAN+U single point with band energies, 7 runs (24 atoms, 160 k-points, spin-polarised): from 15 s (bands at 2 k-points) to 66 s (bands at 320 k-points) on 16 vCPUs (AMD EPYC), summing to 5.3 min.", "BoltzTraP2, band interpolation and Boltzmann transport (24 atoms, 18 bands, 657 irreducible k-points): 46 s on 4 vCPUs (AMD EPYC).", "Together these used 88 vCPU-minutes."]}}